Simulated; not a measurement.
{"formula": "NiAu4Zn2", "space_group": "I4/mmm", "property": "orbital make-up of the electronic states", "method": {"name": "r²SCAN, with Löwdin's projections of the states", "program": "our DFT code", "known_error": "In our tests on 61 crystals, our DFT code and VASP agreed within 0.05 eV on a centre and 1 point on a share nine times in ten, but another choice of orbitals often changes a share by 10 to 60% of itself, and typically moves a centre by 0.1 eV, or by 0.3 for an early metal's d and 0.7 for a metal's p."}, "notes": ["Our DFT code projects the states on free atoms' orbitals, made orthogonal by Löwdin's method, and our own script averages over energy, so counts and shares are approximate.", "A shell's centre is the mean energy of the middle 80% of its filled states, over all its element's atoms, and its marks are the means around their 10% and 90% points. Its count includes its share of the bonds, so a formally empty shell has one too.", "In our tests against measurement (in arXiv:1505.05245 and arXiv:2007.11150), r²SCAN put the d states of Zn and Cd 1.6 to 3.2 eV too high.", "Energies are from the Fermi level, and states are counted down to −12 eV, or −17 for Zn 3d. A shell may have gaps between its marks, so its centre is a mean and needn't be a level. Weight in a distant band can pull a mark far out, and the centre too.", "Densities of states are of both spins, and are converged to about 5%, except beside narrow peaks and in dips. Those at the Fermi level are averaged over about 0.1 eV, so beside a steep edge they take in its tail.", "These states are calculated without spin–orbit coupling, which would split Au 5d."], "caution": "Some of these results are doubtful; see the notes after them.", "structure": {"cell": {"a": 5.533, "c": 7.512}, "sites": [["Ni", "2a", 0, 0, 0], ["Au", "8f", 0.25, 0.25, 0.25], ["Zn", "4c", 0, 0.5, 0]], "relaxed_in": "r²SCAN", "starting_structure": "a calculated one from the Alexandria database"}, "values": {"filled_shells": {"Ni 3d": {"electrons_per_atom": 9.0, "centre_eV": -1.3, "lower_mark_eV": -3.2, "upper_mark_eV": -0.8}, "Au 5d": {"electrons_per_atom": 9.7, "centre_eV": -4.87, "lower_mark_eV": -6.9, "upper_mark_eV": -3.1}, "Zn 3d": {"electrons_per_atom": 10.0, "centre_eV": -7.62, "lower_mark_eV": -8.0, "upper_mark_eV": -6.5}}, "states_at_the_fermi_level_per_eV_per_atom": 0.22, "mean_states_per_eV_per_atom_in_ranges_from_the_fermi_level": {"−1.5 to 0 eV": 0.98, "−0.3 to 0 eV": 0.21, "0 to 0.3 eV": 0.3, "0 to 1.5 eV": 0.3}, "shares_at_the_fermi_level_percent": {"Ni 3d": 23, "Au 5d": 16, "the rest": 60}, "states_at_the_fermi_level_per_eV_per_atom_of_its_element": {"Ni 3d": 0.36, "Au 5d": 0.063, "Zn 3d": 0.003}}, "ground_state": {"method": "r²SCAN", "program": "our DFT code", "energy_above_hull_meV_per_atom": 23, "magnetic_order": "none"}, "notes_on_the_results": {"notes": ["Within 1.5 eV of the Fermi level the density of states, per eV and atom and averaged over about 0.1 eV, is highest (2.66) at −1.25 eV. It stays above half of that from −1.43 to −0.98 eV. Within 1.5 eV of the Fermi level it is lowest (0.20) at −0.05 eV.", "The rest of the states lies in shells that aren't named, such as most elements' outer s, or in no orbital, as between the atoms. At the Fermi level it is so large that the named shells are a poor description. Most metals' empty p shells aren't projected on, so their neighbours' counts and shares take in part of that weight."]}, "run_times": {"this_property": ["Our DFT code, r²SCAN single point with density of states (7 atoms, 9×9×9 k-mesh, 17×17×17 k-mesh for the density of states): 14 s on 16 vCPUs (AMD EPYC)."]}}